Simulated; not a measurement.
{"material": "amorphous Ta₀.₆Si₀.₄O₂.₃ on monolayer MoTe₂", "family": "amorphous insulators on monolayer channels", "design": {"channel": "MoTe2", "host": "Ta", "guest": "Si", "share": 0.4, "nitrogen": 0}, "what": "one cell of amorphous Ta₀.₆Si₀.₄O₂.₃", "formula": "Ta18O69Si12", "method": "Quenched from the melt with the learned potential PET-MAD, which also gave the vibrations, and relaxed with its cell in r²SCAN (our DFT code). The gap with vibrations is from one snapshot, so its difference from the gap at rest is noisy. A gap is at Γ. It passes over one filled level for every 20 anions, and up to as many empty ones that are spread over fewer than ten atoms. The optical permittivity is from r²SCAN in VASP.", "check_against_measurements": {"summary": "This method failed its check, against 20 barriers for holes by photoemission on MoS₂ and WS₂ of one or more layers. A change of insulator was 1.31 eV off (root mean square), where 0.5 was allowed and predicting no change gives 1.28. The values were 1.0 eV off, and the worst, one each of TiO₂ and ZnO, 2.5 eV. Three changes of channel on silica were 0.95 eV off, against 0.57. Six conduction edges by internal photoemission were from 0.4 eV too low to 1.4 eV too high. These figures are from before hydrogen was tethered to the anions in the melt. The channel's gap, which the barrier for electrons subtracts, is unchecked, as are the density, the permittivity and the bonds.", "properties": {}}, "caveats": ["By our own rule, a cell is partly crystallised if its cations' strongest Bragg peak is over half a perfect crystal's. Glassy ones have 0.15 to 0.4 of it, and some lie between.", "The hybrid's gaps of these glasses can miss those of real films by about 2 eV either way. Silica's is 9.9 eV against a measured 8.9 (Afanas'ev and Stesmans, 2000)."], "quench_ps": 13.8, "partly_crystallised": false, "density_g_cm3": 4.966, "optical_permittivity_zz": 3.155, "gap_ev": {"r2scan": 4.362, "hse06": 5.41, "dielectric_dependent_pbe0": 6.826, "dielectric_dependent_pbe0_with_vibrations": 6.412}, "cations": {"Si": {"anions_around": 4.0, "median_bond_angstrom": 1.621}, "Ta": {"anions_around": 5.222, "median_bond_angstrom": 1.917}}, "largest_force_left_ev_angstrom": 0.023, "structure_from_learned_potential": {"lattice_angstrom": [[11.56, 0.0, 0.0], [0.0, 11.56, 0.0], [0.0, 0.0, 11.56]], "sites_fractional": [["Si", 0.153, 0.0618, 0.6003], ["Si", 0.5407, 0.786, 0.181], ["Si", 0.7649, 0.3788, 0.918], ["Ta", 0.4533, 0.5701, 0.7013], ["Ta", 0.0542, 0.6436, 0.2449], ["O", 0.3871, 0.5194, 0.3373], ["O", 0.2999, 0.9146, 0.1013], ["Ta", 0.7936, 0.1137, 0.2323], ["O", 0.8316, 0.5631, 0.6139], ["O", 0.2751, 0.996, 0.5928], ["O", 0.0412, 0.0572, 0.0684], ["O", 0.7253, 0.7725, 0.5926], ["O", 0.6099, 0.5334, 0.0748], ["Si", 0.4199, 0.9772, 0.0657], ["O", 0.3975, 0.1609, 0.753], ["O", 0.0387, 0.7487, 0.7032], ["O", 0.8172, 0.2309, 0.6758], ["O", 0.9787, 0.3831, 0.5427], ["O", 0.8259, 0.4226, 0.7963], ["O", 0.6157, 0.1051, 0.8143], ["O", 0.4543, 0.1023, 0.4008], ["O", 0.0743, 0.775, 0.1229], ["Si", 0.7406, 0.6556, 0.6707], ["O", 0.8851, 0.0006, 0.3045], ["Ta", 0.0793, 0.8803, 0.7992], ["O", 0.7854, 0.9799, 0.6883], ["Ta", 0.9285, 0.1589, 0.0156], ["Ta", 0.8435, 0.3993, 0.6339], ["O", 0.4317, 0.0407, 0.9433], ["O", 0.2216, 0.626, 0.231], ["O", 0.0103, 0.2977, 0.9693], ["O", 0.2878, 0.355, 0.7474], ["O", 0.4644, 0.9485, 0.7433], ["O", 0.9514, 0.8254, 0.891], ["O", 0.0423, 0.7701, 0.3573], ["Ta", 0.4697, 0.1975, 0.2622], ["Ta", 0.1769, 0.6825, 0.6421], ["O", 0.0909, 0.5718, 0.562], ["O", 0.9816, 0.5943, 0.889], ["O", 0.5447, 0.869, 0.294], ["Ta", 0.3628, 0.3904, 0.4379], ["O", 0.6257, 0.3811, 0.917], ["O", 0.6312, 0.0968, 0.2757], ["O", 0.1873, 0.4588, 0.9198], ["Ta", 0.778, 0.1152, 0.7817], ["Ta", 0.6908, 0.3745, 0.3756], ["Ta", 0.5055, 0.4113, 0.0337], ["O", 0.7941, 0.6967, 0.7905], ["Ta", 0.5585, 0.979, 0.406], ["O", 0.8326, 0.4536, 0.0183], ["O", 0.6658, 0.726, 0.1819], ["Si", 0.0768, 0.4647, 0.4762], ["O", 0.8931, 0.6349, 0.2143], ["O", 0.9071, 0.8902, 0.5114], ["O", 0.7012, 0.9758, 0.4837], ["O", 0.4327, 0.4918, 0.562], ["O", 0.778, 0.2486, 0.3467], ["Ta", 0.3693, 0.8678, 0.6361], ["Ta", 0.1364, 0.9196, 0.101], ["O", 0.1865, 0.1908, 0.6405], ["O", 0.7144, 0.3922, 0.5353], ["O", 0.4241, 0.5037, 0.8564], ["O", 0.8096, 0.6869, 0.0065], ["O", 0.6204, 0.5839, 0.6935], ["O", 0.2666, 0.762, 0.5362], ["Si", 0.7828, 0.8997, 0.572], ["O", 0.1166, 0.9656, 0.2604], ["Ta", 0.0319, 0.4632, 0.9756], ["O", 0.5435, 0.2997, 0.1459], ["O", 0.7253, 0.4901, 0.2735], ["O", 0.8942, 0.2272, 0.1656], ["O", 0.2336, 0.8243, 0.7473], ["O", 0.9052, 0.0675, 0.87], ["O", 0.435, 0.6992, 0.1969], ["O", 0.4243, 0.084, 0.1582], ["O", 0.0378, 0.5164, 0.3544], ["O", 0.0862, 0.0423, 0.4791], ["O", 0.3397, 0.2825, 0.3048], ["Ta", 0.7538, 0.5972, 0.1303], ["Si", 0.3113, 0.4117, 0.8725], ["Si", 0.3151, 0.2402, 0.6732], ["O", 0.2027, 0.4027, 0.465], ["O", 0.5195, 0.8785, 0.0768], ["O", 0.7924, 0.2392, 0.9192], ["O", 0.5367, 0.3285, 0.3773], ["O", 0.0682, 0.0078, 0.6996], ["O", 0.4755, 0.893, 0.5123], ["O", 0.4488, 0.728, 0.6872], ["Si", 0.8876, 0.7012, 0.8924], ["Si", 0.3546, 0.5861, 0.2173], ["O", 0.7903, 0.0628, 0.0811], ["Si", 0.4792, 0.0666, 0.8148], ["O", 0.3768, 0.3257, 0.9614], ["Ta", 0.0117, 0.9299, 0.3835], ["O", 0.2783, 0.5864, 0.7181], ["O", 0.0568, 0.5154, 0.1179], ["O", 0.3841, 0.4979, 0.1124], ["O", 0.3796, 0.2717, 0.5543], ["O", 0.1541, 0.9266, 0.9329]]}, "structure_after_r2scan": {"lattice_angstrom": [[11.336, -0.117, 0.254], [-0.117, 11.646, 0.256], [0.254, 0.256, 11.914]], "sites_fractional": [["Si", 0.1591, 0.053, 0.5968], ["Si", 0.5293, 0.8021, 0.1947], ["Si", 0.7646, 0.3695, 0.9122], ["Ta", 0.4485, 0.5672, 0.6859], ["Ta", 0.0495, 0.645, 0.239], ["O", 0.3975, 0.5167, 0.3252], ["O", 0.3008, 0.9297, 0.0814], ["Ta", 0.8011, 0.115, 0.2345], ["O", 0.8363, 0.5671, 0.6108], ["O", 0.2865, 0.9974, 0.6093], ["O", 0.0359, 0.0524, 0.0577], ["O", 0.7349, 0.7766, 0.6034], ["O", 0.6113, 0.5296, 0.0892], ["Si", 0.4247, 0.9993, 0.0727], ["O", 0.3973, 0.1565, 0.7515], ["O", 0.0323, 0.7432, 0.7001], ["O", 0.832, 0.2332, 0.6741], ["O", 0.9894, 0.3965, 0.5497], ["O", 0.8115, 0.4203, 0.7875], ["O", 0.6197, 0.1035, 0.7978], ["O", 0.449, 0.092, 0.4119], ["O", 0.0766, 0.7751, 0.1194], ["Si", 0.7436, 0.6532, 0.6713], ["O", 0.8999, 0.0106, 0.3074], ["Ta", 0.0725, 0.8694, 0.7956], ["O", 0.7955, 0.9852, 0.6752], ["Ta", 0.9242, 0.1562, 0.0073], ["Ta", 0.8447, 0.4036, 0.6319], ["O", 0.4515, 0.0673, 0.9542], ["O", 0.2183, 0.6189, 0.2317], ["O", 0.0178, 0.2893, 0.964], ["O", 0.272, 0.3337, 0.7655], ["O", 0.4525, 0.9434, 0.7751], ["O", 0.9367, 0.8134, 0.8842], ["O", 0.0426, 0.7709, 0.3444], ["Ta", 0.4627, 0.1935, 0.2792], ["Ta", 0.1747, 0.687, 0.6315], ["O", 0.0939, 0.5989, 0.5311], ["O", 0.9815, 0.5883, 0.8879], ["O", 0.5215, 0.8618, 0.3155], ["Ta", 0.3679, 0.3963, 0.4399], ["O", 0.624, 0.3819, 0.9317], ["O", 0.6316, 0.0942, 0.2857], ["O", 0.1867, 0.459, 0.9223], ["Ta", 0.7871, 0.111, 0.7728], ["Ta", 0.6942, 0.3732, 0.3783], ["Ta", 0.5041, 0.4069, 0.0486], ["O", 0.7841, 0.6743, 0.7958], ["Ta", 0.5615, 0.9751, 0.4124], ["O", 0.8449, 0.4305, 0.0026], ["O", 0.6582, 0.7446, 0.1902], ["Si", 0.0782, 0.4812, 0.4685], ["O", 0.8849, 0.6437, 0.2147], ["O", 0.9192, 0.8898, 0.505], ["O", 0.7122, 0.9703, 0.4751], ["O", 0.4406, 0.5005, 0.544], ["O", 0.781, 0.2533, 0.3363], ["Ta", 0.3754, 0.8695, 0.6579], ["Ta", 0.135, 0.9221, 0.0875], ["O", 0.1826, 0.1815, 0.6393], ["O", 0.7226, 0.389, 0.5309], ["O", 0.417, 0.4946, 0.8308], ["O", 0.8017, 0.67, 0.0081], ["O", 0.6185, 0.5812, 0.6802], ["O", 0.2759, 0.7809, 0.5427], ["Si", 0.7926, 0.9026, 0.5675], ["O", 0.125, 0.9654, 0.2444], ["Ta", 0.0245, 0.4592, 0.9815], ["O", 0.54, 0.2992, 0.1601], ["O", 0.7167, 0.4988, 0.2819], ["O", 0.8992, 0.2262, 0.1546], ["O", 0.2297, 0.8094, 0.7522], ["O", 0.9046, 0.0618, 0.8684], ["O", 0.4282, 0.7064, 0.189], ["O", 0.4148, 0.0928, 0.1706], ["O", 0.0253, 0.5157, 0.35], ["O", 0.1132, 0.029, 0.4722], ["O", 0.3354, 0.279, 0.3216], ["Ta", 0.7377, 0.6142, 0.1474], ["Si", 0.3074, 0.4038, 0.8738], ["Si", 0.3079, 0.2354, 0.6798], ["O", 0.2061, 0.4211, 0.4604], ["O", 0.5239, 0.9043, 0.0988], ["O", 0.789, 0.2307, 0.9105], ["O", 0.5376, 0.3212, 0.3847], ["O", 0.0637, 0.993, 0.6896], ["O", 0.4947, 0.9043, 0.5426], ["O", 0.4478, 0.7248, 0.6939], ["Si", 0.8787, 0.6853, 0.891], ["Si", 0.3545, 0.5857, 0.213], ["O", 0.7868, 0.0606, 0.0923], ["Si", 0.4799, 0.0697, 0.8198], ["O", 0.3778, 0.3327, 0.9696], ["Ta", 0.0273, 0.9301, 0.3758], ["O", 0.2699, 0.5753, 0.6906], ["O", 0.0459, 0.5202, 0.1152], ["O", 0.3813, 0.5033, 0.1091], ["O", 0.3743, 0.2842, 0.5647], ["O", 0.1443, 0.9184, 0.9235]]}, "run_times": ["r²SCAN and HSE06 on the channel in our DFT code, 2 runs (3 to 12 atoms): 17 to 235 s each on 16 vCPUs (AMD EPYC, Intel Xeon).", "melt, quench and vibrations of the glass with PET-MAD, 6 runs (99 atoms): 1,942 to 2,043 s each on 4 vCPUs (AMD EPYC).", "r²SCAN relaxation of the glass in our DFT code, 6 runs (99 atoms): 217 to 488 s each on 16 vCPUs (AMD EPYC, Intel Xeon).", "levels of the glass in our DFT code, once with HSE06 and twice with dielectric-dependent PBE0, 6 runs (99 atoms): 219 to 528 s each on 16 vCPUs (AMD EPYC, Intel Xeon).", "melt and quench of the film with PET-MAD, 16 runs (154 atoms): 1,973 to 4,379 s each on 4 vCPUs (AMD EPYC).", "relaxation of the sheet on the film with PET-MAD and D3, 16 runs (190 atoms): 399 to 1,083 s each on 4 vCPUs (AMD EPYC).", "r²SCAN+rVV10 relaxation of the stack in our DFT code, 16 runs (190 atoms): 108 to 1,097 s each on 16 vCPUs (AMD EPYC, Intel Xeon)."]}